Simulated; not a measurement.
{"formula": "FrMn(O2)Cl3", "space_group": "Pcca", "property": "magnetic ground state among collinear orders", "method": {"name": "r²SCAN+U+rVV10 (U = 1.7 eV on Mn)", "program": "dft", "known_error": "On oxides and halides with a U in our tests, it told rightly whether a magnet has a net moment or is an antiferromagnet in 158 of 184, missed measured ordered moments by 0.3 μB on average, and gave an order to 10 of 11 that really have none."}, "notes": ["The moments are spins alone, and a site's is that within a sphere whose radius is about 0.4 of its atom's shortest bond.", "Nearly all the compounds of Fr from which the hull is built are copies of like elements' compounds, so a missing competing phase is likelier than usual.", "In our tests on five chlorides and bromides, the gap in r²SCAN with a U was up to 1.5 eV too narrow."], "caution": "Some of these results are doubtful; see the notes after them.", "structure": {"cell": {"a": 8.848, "b": 7.081, "c": 11.751}, "sites": [["Fr", "4d", 0.25, 0, 0.1119], ["Mn", "4c", 0, 0.453, 0.25], ["O", "8f", 0.0353, 0.2749, 0.7974], ["Cl", "4e", 0.25, 0.5, 0.1416], ["Cl", "8f", 0.1026, 0.2447, 0.3759]], "relaxed_in": "r²SCAN+U+rVV10 (U = 1.7 eV on Mn)", "starting_structure": "a guess, made by putting other elements into another crystal's structure, with its cell estimated from like compounds, by learned potentials and a fit to DFT's volumes"}, "values": {"magnetic_order": "antiferromagnetic", "kind_of_order_is_decided_in_this_method": true, "net_moment_μB_per_formula_unit": 0.0, "site_moments_μB": {"Mn": [3.68, -3.68], "O": [0.43, -0.43]}, "list_of_orders": [{"order": "the ground state's order (spins opposed in all of the Mn–Mn pairs at 4.47 Å, none at 5.91 Å and all at 7.08 Å)", "energy_meV_per_magnetic_atom": -3.7}, {"order": "spins opposed in all of the Mn–Mn pairs at 4.47 Å, half at 5.91 Å and all at 7.08 Å", "energy_meV_per_magnetic_atom": -3.5}, {"order": "spins opposed in all of the Mn–Mn pairs at 4.47 Å, all at 5.91 Å and all at 7.08 Å", "energy_meV_per_magnetic_atom": -3.3}, {"order": "spins opposed in all of the Mn–Mn pairs at 4.47 Å, none at 5.91 Å and none at 7.08 Å", "energy_meV_per_magnetic_atom": -3.1}, {"order": "parallel spins on Mn with O opposed", "energy_meV_per_magnetic_atom": 0}]}, "ground_state": {"method": "r²SCAN+U+rVV10", "program": "dft", "energy_above_hull_meV_per_atom": 183}, "notes_on_the_results": {"notes": ["By their coarse meshes of k-points, the list's energies can be several meV off.", "The crystal holds O₂ or O₃ units that are hardly reduced. They gain from oxygen's fitted energy without having reacted, so it looks more stable than it is.", "Spins are opposed in all of the Mn–Mn pairs at 4.47 Å and in none at 5.91 Å. The spins form alternating (210) layers, 3.8 Å apart.", "This is the lowest state found from 83 collinear starts. The list's distances and energies, per Mn, are from rougher runs with fewer k-points, on one structure close to the final one. With the two compared states relaxed and with the full k-points, this state lies 3.1 meV per Mn below the state whose large Mn spins are parallel. Spins are opposed in all of the contacts between its O₂ radicals and their nearest Mn atoms, at 2.03 Å. In the list, each spin on O was started as it lies to its nearest metal spin in this state, unless it has other directions. The list leaves out further states.", "The electrons with a U may settle in several states, and this is the lowest that a search found in this cell.", "A further run with spin–orbit coupling didn't finish."]}}